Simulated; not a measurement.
{"formula": "Ag2Mo2O7", "space_group": "P-1", "property": "relaxed structure and formation energy", "method": {"name": "r²SCAN", "program": "dft", "known_error": "On oxides and halides in our tests, it missed measured formation enthalpies by 0.07 eV per atom and volumes by 1% on average. Its competing phases and elements may have used one too. Put on one zero, their energies agreed within 0.13 meV per atom in nine of ten, but about one magnetic run in fifty ended in another state."}, "notes": ["The hull is built from a list of measured and predicted phases of these elements, in the same method. Most of those were relaxed by a learned potential and then loosely by DFT, which in a few left the potential's cell as it was.", "In our tests the cohesive energies of 22 transition metals missed by 0.4 eV per atom on average, and a compound carries its elements' errors in proportion.", "A label such as Ag1 counts that element's sites, in the structure's order.", "The formation energy is relative to fcc Ag, bcc Mo and O₂ molecules.", "r²SCAN puts Cu's and Ag's filled d levels too high, so such a compound's gap is typically 0.8 to 1.5 eV too narrow, and can close."], "values": {"formation_energy_eV_per_atom": -1.598, "energy_above_hull_meV_per_atom": 0, "cohesive_energy_eV_per_atom": 4.95, "band_gap_eV": 2.03, "gap_is_direct": false, "least_direct_gap_eV": 2.07, "density_g_per_cm3": 5.9, "volume_Å3_per_atom": 13.29, "magnetic_order": "none", "dimensions_of_bonding": 3, "is_polar": false, "nearest_neighbours_Å": {"Mo–O": 1.72, "Ag–O": 2.24}, "neighbours": {"Ag1": "6 O (4 at 2.27 to 2.46 and 2 at 2.77 to 2.86 Å) [1 more O at 3.26 Å]", "Ag2": "6 O at 2.24 to 2.67 Å", "Mo1": "6 O (4 at 1.74 to 1.93 and 2 at 2.21 to 2.24 Å) [MoO₆ octahedron, uneven bonds, angles 73 to 106°]", "Mo2": "6 O at 1.72 to 2.34 Å [MoO₆ octahedron, uneven bonds, angles 72 to 107°]", "O1": "3 Mo (1 at 1.93, 1 at 2.03 and 1 at 2.21 Å)", "O2": "1 Mo at 1.75 Å and 2 Ag at 2.27 and 2.31 Å", "O3 and O6": "1 Mo at 1.72 to 1.74 Å and 2 Ag (1 at 2.27 to 2.46 and 1 at 2.54 to 2.77 Å)", "O4": "1 Mo at 1.75 Å and 3 Ag (1 at 2.39, 1 at 2.66 and 1 at 2.67 Å)", "O5": "2 Mo at 1.83 and 2.24 Å and 2 Ag at 2.24 and 2.86 Å", "O7": "3 Mo (1 at 1.90, 1 at 2.25 and 1 at 2.34 Å) and 1 Ag at 2.46 Å"}, "shortest_distances_of_other_pairs_Å": {"Mo–Mo": 3.24, "Ag–Ag": 3.25, "Ag–Mo": 3.43}, "lowest_mixture_of_other_formulas": [{"formula": "Ag4Mo5O17", "space_group": "P-1", "share_of_atoms": 0.788, "formation_energy_eV_per_atom": -1.674, "structure_is_by_analogy": true}, {"formula": "Ag2MoO4", "space_group": "Fd-3m", "share_of_atoms": 0.212, "formation_energy_eV_per_atom": -1.314, "structure_is_from": "the Materials Project"}], "energy_above_that_mixture_meV_per_atom": 0}, "measured": ["Measured at an unlisted temperature: a = 6.095 Å, b = 7.501 Å, c = 7.681 Å, α = 110.40°, β = 93.30° and γ = 113.50° (Journal of the Chemical Society. Dalton Transactions, Inorganic Chemistry, page 1316, 1976; COD 4027813). The relaxed volume is 0.5% smaller. In the measured cell, the relaxed fractional coordinates put every atom within 0.09 Å of its measured place.", "Measured: band gap 2.63 eV (diffuse reflectance).", "Measured: smallest direct gap 2.71 eV (diffuse reflectance).", "Measured: volume 13.36 Å³/atom (diffraction)."], "structure": {"cell": {"a": 6.07, "b": 7.523, "c": 7.672, "alpha": 111.51, "beta": 92.5, "gamma": 113.14}, "sites": [["Ag", "2i", 0.2061, 0.2135, 0.2255], ["Ag", "2i", 0.2266, 0.7286, 0.5428], ["Mo", "2i", 0.2408, 0.7295, 0.0433], ["Mo", "2i", 0.3293, 0.3247, 0.7472], ["O", "2i", 0.075, 0.3789, 0.8928], ["O", "2i", 0.1388, 0.7502, 0.8383], ["O", "2i", 0.1669, 0.0537, 0.6667], ["O", "2i", 0.2501, 0.3902, 0.5647], ["O", "2i", 0.3571, 0.6409, 0.2682], ["O", "2i", 0.374, 0.9904, 0.2174], ["O", "2i", 0.4955, 0.3347, 0.0329]], "relaxed_in": "r²SCAN", "before_relaxation": {"source": "a measured one from the Crystallography Open Database", "space_group": "P-1", "cell": {"a": 6.095, "b": 7.501, "c": 7.681, "alpha": 110.4, "beta": 93.3, "gamma": 113.5}, "sites": [["Ag", "2i", 0.2155, 0.2216, 0.2331], ["Ag", "2i", 0.2273, 0.7375, 0.5378], ["Mo", "2i", 0.2421, 0.7284, 0.0444], ["Mo", "2i", 0.3292, 0.3298, 0.7517], ["O", "2i", 0.0767, 0.3845, 0.8954], ["O", "2i", 0.1474, 0.7607, 0.8422], ["O", "2i", 0.1593, 0.0566, 0.6684], ["O", "2i", 0.2477, 0.4015, 0.5714], ["O", "2i", 0.3591, 0.6328, 0.2653], ["O", "2i", 0.3736, 0.9849, 0.2223], ["O", "2i", 0.4912, 0.3297, 0.03]]}}, "notes_on_the_results": {"notes": ["DFT reaches this structure both by itself and after a learned potential has taken the relaxation's first steps. No distortion of lower symmetry was looked for, except any that an order of spins or orbitals brings, so the crystal may be unstable against one.", "Through its 6 O, Ag1 shares a face with 1 Ag, edges with 1 Ag and 1 Mo, and corners with 1 Ag (Ag–O–Ag 97°) and 7 Mo. Through its 6 O, Ag2 shares a face with 1 Ag, edges with 2 Ag, and corners with 1 Ag (Ag–O–Ag 97°) and 7 Mo. Through its 6 O, Mo1 shares edges with 3 Mo, and corners with 7 Ag and 1 Mo (Mo–O–Mo 150°). Through its 6 O, Mo2 shares edges with 1 Ag and 3 Mo, and corners with 7 Ag and 1 Mo (Mo–O–Mo 150°).", "Another structure of this formula, one from the Materials Project in space group P2_1/c, lies 2 meV per atom below the crystal, which counts as a tie, and has nearly the same volume.", "No moments survive from a start with parallel spins.", "The band gap is indirect, from the zone-boundary point k = (0.5, 0, −0.5) to a point near k = (−0.43, 0.28, 0.46). The least direct gap lies at the zone-boundary point k = (0.5, 0, −0.5). Here k is in the reciprocal axes of the conventional cell."]}, "run_times": {"relaxation_and_ground_state": ["The learned potential PET-MAD, first guess at the structure, which DFT may not use (22 atoms): 15 s on 4 vCPUs (AMD EPYC).", "r²SCAN single point, 3 runs (22 atoms): from 16 s (36 k-points, spin-polarised) to 27 s (150 k-points) on 4 vCPUs (AMD EPYC 9R45), summing to 63 s.", "r²SCAN relaxation, 2 runs (22 atoms): 8 s (24 k-points, 8 steps) and 38 s (36 k-points, 10 steps) on 16 vCPUs.", "r²SCAN single point with band energies, 2 runs (22 atoms, 36 k-points): 14 s (bands at 53 k-points) and 41 s (bands at 156 k-points) on 16 vCPUs (Intel Xeon).", "Together these used 32 vCPU-minutes."]}}